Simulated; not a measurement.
{"formula": "Ca4Al6WO16", "space_group": "I-4", "property": "phonon spectrum", "method": {"name": "harmonic phonons by finite displacements in r²SCAN", "program": "Our DFT code for the forces and phonopy 4.13 for the interpolation, with our own scripts for the force constants and sums", "known_error": "In our tests of r²SCAN, 11 of 136 crystals with a measured structure had an imaginary mode, and in 7 crystals whose lowest mode was at 20i to 73i cm⁻¹, VASP's lay within 9 cm⁻¹ of it."}, "notes": ["The force constants are from frozen waves at 4 distinct wavevectors, on a superlattice that is at least 16 Å across.", "The LO–TO splitting is from Born charges and ε∞ found by perturbation theory in our DFT code with r²SCAN.", "The optical frequencies at Γ are without the shift of the longitudinal modes.", "The zone's boundary is listed only where a wave doubles the cell.", "The dispersion's lines are in the reciprocal axes of the conventional cell, and run from Γ up to the wave that doubles the primitive cell. A point with * is interpolated, which is least sure for the lowest branches, and can make a real mode imaginary. At ζ = 0 the longitudinal modes have their shift for that direction.", "A negative frequency is an imaginary one.", "Wavevectors q are in the reciprocal axes of the conventional cell.", "The values leave out spin–orbit coupling.", "The remaining notes are on the crystal's structure and ground state.", "In a wide-gap oxide of Ti, V, Nb, Ta, Mo or W, the gap in r²SCAN is typically 0 to 15% below the measured edge of absorption, by our tests."], "caution": "Some of these results are doubtful; see the notes after them.", "values": {"has_imaginary_modes": true, "most_imaginary_frequency_cm-1": -30, "most_imaginary_at": "q = (1/2, 1/2, 0)", "highest_frequency_cm-1": 976, "optical_frequencies_at_gamma_cm-1": [30, 30, 64, 64, 85, 91, 99, 99, 110, 122, 153, 153, 159, 172, 176, 177, 177, 184, 206, 206, 211, 211, 227, 230, 244, 244, 273, 283, 283, 283, 303, 304, 306, 306, 331, 342, 343, 343, 360, 386, 387, 387, 388, 393, 393, 407, 413, 413, 439, 452, 458, 493, 505, 517, 517, 528, 623, 623, 631, 675, 679, 679, 811, 846, 846, 856, 863, 863, 863, 880, 888, 888, 899, 936, 960, 961, 961, 969], "highest_longitudinal_frequency_at_gamma_cm-1": 976, "frequencies_at_zone_boundary_cm-1": {"q = (1/2, 1/2, 0)": [-30, 29, 42, 50, 68, 73, 79, 84, 109, 110, 115, 135, 141, 156, 160, 168, 174, 174, 191, 193, 194, 208, 216, 220, 224, 233, 241, 252, 255, 261, 274, 282, 290, 297, 306, 314, 316, 324, 326, 336, 342, 345, 354, 362, 366, 374, 385, 387, 411, 427, 429, 447, 454, 466, 471, 493, 556, 570, 585, 601, 606, 622, 660, 683, 697, 822, 835, 856, 859, 862, 872, 873, 879, 887, 889, 942, 949, 952, 966, 968, 974], "q = (0, 0, 1)": [-30, -30, 45, 57, 66, 66, 105, 119, 119, 130, 142, 146, 146, 168, 168, 173, 178, 185, 187, 187, 190, 220, 220, 241, 241, 244, 252, 259, 263, 268, 268, 279, 282, 282, 293, 305, 318, 333, 333, 333, 337, 347, 352, 352, 358, 361, 361, 362, 390, 414, 423, 423, 450, 452, 493, 570, 570, 579, 579, 603, 603, 610, 667, 671, 671, 843, 843, 845, 857, 862, 862, 882, 886, 894, 894, 909, 944, 966, 971, 971, 975], "q = (1/2, 0, 1/2)": [-13, 20, 50, 60, 67, 69, 74, 88, 92, 112, 119, 142, 144, 158, 164, 167, 174, 179, 185, 187, 192, 200, 207, 216, 225, 234, 246, 258, 260, 267, 275, 280, 292, 299, 307, 311, 314, 321, 326, 333, 343, 348, 354, 361, 370, 376, 384, 387, 407, 421, 429, 448, 460, 465, 473, 489, 550, 569, 590, 604, 610, 615, 658, 683, 698, 820, 844, 847, 857, 862, 866, 877, 883, 890, 895, 922, 957, 965, 966, 967, 969]}, "dispersion_cm-1": {"(ζ, 0, 0)": {"ζ = 0": [0, 0, 0, 30, 37, 64, 65, 85, 91, 99, 100, 110, 122, 153, 158, 159, 172, 176, 177, 182, 184, 205, 206, 211, 211, 227, 230, 244, 260, 273, 283, 283, 284, 303, 304, 306, 306, 331, 342, 343, 348, 360, 386, 387, 388, 390, 393, 407, 408, 413, 439, 449, 452, 458, 493, 505, 517, 518, 528, 623, 631, 638, 675, 679, 686, 811, 846, 856, 858, 863, 863, 876, 880, 888, 899, 936, 946, 960, 961, 969, 969], "ζ = 1/2*": [14, 29, 47, 56, 63, 68, 91, 94, 97, 115, 128, 137, 141, 147, 155, 162, 172, 174, 186, 189, 192, 202, 203, 217, 232, 236, 241, 251, 255, 267, 275, 289, 296, 299, 303, 308, 311, 318, 335, 338, 340, 352, 355, 361, 378, 384, 386, 398, 406, 413, 421, 429, 449, 452, 477, 538, 548, 553, 575, 608, 618, 623, 671, 676, 682, 821, 844, 852, 859, 862, 866, 875, 882, 890, 894, 927, 948, 965, 965, 968, 970], "ζ = 1": [-30, -30, 45, 57, 66, 66, 105, 119, 119, 130, 142, 146, 146, 168, 168, 173, 178, 185, 187, 187, 190, 220, 220, 241, 241, 244, 252, 259, 263, 268, 268, 279, 282, 282, 293, 305, 318, 333, 333, 333, 337, 347, 352, 352, 358, 361, 361, 362, 390, 414, 423, 423, 450, 452, 493, 570, 570, 579, 579, 603, 603, 610, 667, 671, 671, 843, 843, 845, 857, 862, 862, 882, 886, 894, 894, 909, 944, 966, 971, 971, 975]}, "(ζ, ζ, 0)": {"ζ = 0": [0, 0, 0, 30, 37, 64, 65, 85, 91, 99, 100, 110, 122, 153, 158, 159, 172, 176, 177, 182, 184, 205, 206, 211, 211, 227, 230, 244, 260, 273, 283, 283, 284, 303, 304, 306, 306, 331, 342, 343, 348, 360, 386, 387, 388, 390, 393, 407, 408, 413, 439, 449, 452, 458, 493, 505, 517, 518, 528, 623, 631, 638, 675, 679, 686, 811, 846, 856, 858, 863, 863, 876, 880, 888, 899, 936, 946, 960, 961, 969, 969], "ζ = 1/4*": [17, 27, 32, 48, 57, 67, 76, 86, 95, 110, 112, 124, 130, 147, 158, 164, 169, 172, 175, 186, 192, 204, 208, 217, 221, 230, 238, 249, 253, 270, 281, 284, 291, 295, 305, 308, 317, 323, 334, 342, 345, 357, 362, 368, 379, 386, 393, 398, 408, 420, 435, 448, 452, 465, 473, 495, 541, 545, 556, 615, 624, 629, 669, 680, 692, 815, 841, 856, 858, 862, 868, 875, 881, 885, 896, 941, 944, 958, 963, 969, 972], "ζ = 1/2": [-30, 29, 42, 50, 68, 73, 79, 84, 109, 110, 115, 135, 141, 156, 160, 168, 174, 174, 191, 193, 194, 208, 216, 220, 224, 233, 241, 252, 255, 261, 274, 282, 290, 297, 306, 314, 316, 324, 326, 336, 342, 345, 354, 362, 366, 374, 385, 387, 411, 427, 429, 447, 454, 466, 471, 493, 556, 570, 585, 601, 606, 622, 660, 683, 697, 822, 835, 856, 859, 862, 872, 873, 879, 887, 889, 942, 949, 952, 966, 968, 974]}, "(0, 0, ζ)": {"ζ = 0": [0, 0, 0, 30, 30, 64, 64, 88, 91, 99, 99, 120, 122, 153, 153, 166, 172, 176, 177, 177, 184, 205, 205, 211, 212, 227, 244, 244, 252, 273, 283, 283, 283, 304, 306, 306, 306, 331, 343, 343, 344, 361, 386, 387, 387, 393, 393, 400, 413, 413, 439, 446, 452, 459, 493, 505, 517, 517, 528, 623, 623, 642, 679, 679, 682, 818, 846, 846, 859, 863, 863, 880, 888, 888, 899, 908, 960, 961, 961, 969, 976], "ζ = 1/2*": [24, 24, 52, 65, 68, 68, 95, 95, 106, 106, 110, 127, 144, 154, 154, 160, 168, 182, 186, 191, 191, 208, 208, 208, 231, 239, 239, 244, 257, 275, 275, 277, 301, 302, 307, 307, 315, 326, 337, 337, 340, 354, 354, 358, 373, 385, 385, 387, 404, 419, 419, 430, 445, 458, 479, 536, 546, 546, 581, 612, 612, 622, 676, 676, 676, 827, 844, 844, 859, 864, 864, 882, 891, 891, 893, 908, 956, 966, 966, 967, 974], "ζ = 1": [-30, -30, 45, 57, 66, 66, 105, 119, 119, 130, 142, 146, 146, 168, 168, 173, 178, 185, 187, 187, 190, 220, 220, 241, 241, 244, 252, 259, 263, 268, 268, 279, 282, 282, 293, 305, 318, 333, 333, 333, 337, 347, 352, 352, 358, 361, 361, 362, 390, 414, 423, 423, 450, 452, 493, 570, 570, 579, 579, 603, 603, 610, 667, 671, 671, 843, 843, 845, 857, 862, 862, 882, 886, 894, 894, 909, 944, 966, 971, 971, 975]}}, "density_of_states": {"bin_width_cm-1": 50, "percent_of_modes": [3, 6, 6, 10, 8, 8, 10, 8, 5, 4, 1, 3, 4, 3, 0, 0, 3, 9, 2, 6], "percent_imaginary": 0.9}, "mean_frequency_cm-1": null, "zero_point_energy_meV_per_atom": null, "vibrational_entropy_J_per_K_mol_atoms": null, "isochoric_heat_capacity_J_per_K_mol_atoms": null}, "structure": {"cell": {"a": 9.249, "c": 9.456}, "sites": [["Ca", "8g", 0.2137, 0.2494, 0.0164], ["Al", "2a", 0, 0, 0], ["Al", "2b", 0, 0, 0.5], ["Al", "8g", 0.0158, 0.2476, 0.7437], ["W", "2c", 0, 0.5, 0.25], ["O", "8g", 0.0153, 0.8434, 0.9024], ["O", "8g", 0.0209, 0.3448, 0.1412], ["O", "8g", 0.0688, 0.1496, 0.5942], ["O", "8g", 0.1484, 0.667, 0.7081]], "relaxed_in": "r²SCAN", "starting_structure": "a calculated one from the Alexandria database"}, "ground_state": {"method": "r²SCAN", "program": "our DFT code", "energy_above_hull_meV_per_atom": 35, "magnetic_order": "none"}, "notes_on_the_results": {"notes": ["There are imaginary modes at 3 of the 4 wavevectors that were calculated. The lowest calculated mode is 30i cm⁻¹ at q = (1/2, 1/2, 0). It has 38% of its kinetic energy on W, 32% on O and 29% on Ca, and moves the atoms mostly perpendicular to c. O moves furthest. So the crystal would distort at 0 K, unless zero-point motion prevents it. Heat can make such a structure stable, which harmonic phonons can't show.", "The sums over the modes don't count as values, since they need every mode to be real. With every imaginary mode, which is 0.9% of all, taken as a real one of the same size, the sums over the zone give a mean frequency of 421 cm⁻¹, a zero-point energy of 78.3 meV per atom, and at 298 K an entropy of 19.4 and a heat capacity of 17.6 J/(K·mol of atoms). The lowest gap in the spectrum runs from 642 to 655 cm⁻¹."]}, "run_times": {"this_property": ["Our DFT code, r²SCAN single point (27 atoms, 32 k-points): 21 s on 4 vCPUs (AMD EPYC).", "Our DFT code, r²SCAN single point, 185 runs: from 7 s (27 atoms, 32 k-points) to 29 s (54 atoms, 16 k-points) on 16 vCPUs, summing to 56 min.", "Our DFT code, r²SCAN DFPT permittivity and Born charges with their ground state (27 atoms, 3×3×3 k-mesh, further k-points of its own for the field's response): 18 s on 16 vCPUs (AMD EPYC).", "phonopy, phonon spectrum and thermal properties from given force constants (27 atoms): 6 s on 4 vCPUs (AMD EPYC).", "phonopy, phonon density of states from given force constants (27 atoms): 3 s on 4 vCPUs (AMD EPYC).", "phonopy, phonon dispersion from given force constants (27 atoms): 2 s on 4 vCPUs (AMD EPYC).", "Together these used 15 vCPU-hours."]}}